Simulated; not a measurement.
{"formula": "Ti5S2", "space_group": "C2/c", "property": "plasma frequency and Fermi velocity", "method": {"name": "r²SCAN", "program": "The DFT code and BoltzTraP2 26.3.1", "known_error": "In our tests on 28 metals, its plasma frequencies missed the measured ones by 13% in the median and were mostly too high, most of all in the magnets Fe and FeSn, at 1.7 and 2.6 times the measured."}, "notes": ["BoltzTraP2 interpolated the bands from 2074 irreducible k-points. The sums over the Fermi surface are at 300 K, without spin–orbit coupling. The plasma frequency is Drude's, unscreened. All electrons are taken to have one mean free path λ, which isn't calculated. Correlations that make electrons heavier are left out."], "values": {"plasma_frequency_eV": 2.06, "rms_fermi_velocity_1e5_m_per_s": 1.79, "resistivity_times_mean_free_path_1e-16_ohm_m2": 22.6, "lowest_plasma_frequency_eV": 1.58, "highest_plasma_frequency_eV": 2.42, "resistivity_times_mean_free_path_along_best_axis_1e-16_ohm_m2": 16.8, "resistivity_times_mean_free_path_along_worst_axis_1e-16_ohm_m2": 36.0}, "structure": {"cell": {"a": 12.721, "b": 5.626, "c": 6.013, "beta": 96.78}, "sites": [["Ti", "4e", 0, 0.0957, 0.25], ["Ti", "8f", 0.0938, 0.4077, 0.9316], ["Ti", "8f", 0.2173, 0.1177, 0.2873], ["S", "8f", 0.105, 0.2028, 0.5881]], "relaxed_in": "r²SCAN", "starting_structure": "a calculated one from the Alexandria database"}, "ground_state": {"method": "r²SCAN", "program": "dft", "energy_above_hull_meV_per_atom": 77, "magnetic_order": "none"}, "notes_on_the_results": {"notes": ["The plasma frequency is 2.42 eV along c, 2.09 normal to the bc plane and 1.58 along b, with a root mean square of 2.06. On their own k-mesh, these sums have 0.77 states per eV and atom at the Fermi level.", "The resistivity times λ is 16.8 × 10⁻¹⁶ Ω m² at 4° from the normal to the ab plane, 21.9 at 4° from a and 36.0 along b, with a harmonic mean of 22.6."]}, "run_times": {"this_property": ["r²SCAN single point with band energies, 8 runs (14 atoms, 216 k-points): from 11 s (bands at 105 k-points) to 43 s (bands at 1,037 k-points) on 16 vCPUs (AMD EPYC), summing to 3.5 min.", "BoltzTraP2, band interpolation and Boltzmann transport, 4 runs (14 atoms, 9 bands): from 3 s (105 irreducible k-points) to 24 s (2,074 irreducible k-points) on 4 vCPUs (AMD EPYC), summing to 36 s.", "Together these used 58 vCPU-minutes."]}}